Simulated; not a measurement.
{"formula": "Ca3Hf2TiAs6", "space_group": "C2/m", "property": "optical response and colour of a metal", "method": {"name": "r²SCAN", "program": "dft", "known_error": "In our tests on 21 metals, its reflectance near 633 nm missed the measured one by 4 percentage points in the median, but by 19 to 28 in copper, TiN and AuAl₂, and in an earlier test by 38 in VN."}, "notes": ["The spectrum is that of independent particles, without local fields or spin–orbit coupling. The free electrons' damping isn't calculated, but taken as 0.1 eV. The transitions between bands are smeared by 0.1 eV, and their lifetimes, which would smooth peaks and dips, are left out.", "A reflectance is a flat surface's at normal incidence, and the colour is that of its mirror reflection in daylight. They and ε are means over polarisations. The film is free-standing and has that mean ε, and the sunlight is AM1.5G. The sphere is far smaller than the wavelength, and a value for a range is a mean over photon energy. The dip is the lowest clear local minimum from 390 to 750 nm, and its place is only rough.", "The lowest plasmon is taken as the first energy at which ε₁ rises through zero with an ε₂ under 2, or under 5 if that zero is sharp. The strongest peak of energy loss can lie far higher. Over 8 eV ε₁ often grazes zero, so the plasmon can be many eV wide, and another zero could have counted. Its energy hasn't been tested against measurement."], "structure": {"cell": {"a": 6.758, "b": 11.71, "c": 7.118, "beta": 108.48}, "sites": [["Ca", "2a", 0, 0, 0], ["Ca", "4g", 0, 0.3317, 0], ["Hf", "4h", 0, 0.1663, 0.5], ["Ti", "2d", 0, 0.5, 0.5], ["As", "4i", 0.2474, 0, 0.721], ["As", "8j", 0.2365, 0.3367, 0.7202]], "relaxed_in": "r²SCAN", "starting_structure": "a calculated one from the Alexandria database"}, "values": {"unscreened_plasma_energy_of_free_electrons_eV": 2.24, "least_unscreened_plasma_energy_over_polarisations_eV": 1.88, "polarisation_of_plasmon_and_onset": "in the direction in which the crystal conducts best", "lowest_plasmon_eV": 16.89, "interband_onset_eV": null, "reflectance_percent": {"450 nm": 35, "550 nm": 35, "633 nm": 43, "650 nm": 44}, "permittivity_at_633_nm": {"ε1": 2.5, "ε2": 12}, "dip_in_reflectance": {"wavelength_nm": 510, "reflectance_percent": 33}, "interband_ε2": {"0.5 eV": 2.3, "0.75 eV": 5.9, "1 eV": 16, "1.25 eV": 20, "1.5 eV": 17, "2 eV": 11, "3 eV": 10, "5 eV": 11}, "colour_CIELAB": {"L*": 67, "a*": 7, "b*": 2, "C*": 7}, "sunlight_absorbed_by_an_opaque_piece_percent": 58, "daylight_through_a_10_nm_film_percent": 44, "width_of_hyperbolic_range_eV": 0.0, "absorption_of_a_small_sphere_in_water_um2_per_um3": {"400 to 700 nm": 15, "700 to 1350 nm": 5.0}, "mean_interband_ε2_from_800_to_2500_nm": 13}, "ground_state": {"method": "r²SCAN", "program": "dft", "energy_above_hull_meV_per_atom": 7, "magnetic_order": "none"}, "notes_on_the_results": {"notes": ["The free electrons' plasma energy is 2.24 eV (2.4 along a, 2.4 along b and 1.9 perpendicular to the ab plane). The plasmon is given for light polarised in the direction in which the crystal conducts best. That polarisation's ε₁ first rises through zero at 0.51 eV, but with an ε₂ of 6.6 that is too damped to count as a plasmon. The lowest zero that is sharp, or has little loss, is the plasmon at 16.89 eV.", "Up to 8 eV, the mean ε₂ of the transitions between bands has local peaks of 20 at 1.2 eV, 10 at 3.8 eV and 11 at 5.0 eV. For light polarised in the direction in which the crystal conducts best, the ε₂ of the transitions between bands is already over 1 at 0.3 eV, the lowest energy that is looked at, so no onset is given. A clear window, in which it stays under 1 just above the plasmon, is looked for only where the plasmon lies under 5 eV.", "At 633 nm, by axis, ε is −0.67 + 14i along a, 0.06 + 14i along b and 8.1 + 8.1i perpendicular to the ab plane. Depending on the polarisation, the reflectance runs from 33 to 49%, a contrast of 16 points.", "The absorption of a small sphere of it in water has no strong, clear peak between 0.5 and 5 eV, but rises to 39 μm² per μm³ by 5 eV. The sphere's plasmon needs ε₁ near −3.5 and a small ε₂.", "From 5.13 eV to 5.59 eV, ε₁ is negative for one polarisation and positive for another, and that is the widest of several such stretches. But to count as hyperbolic it has to be larger in size than ε₂ in both, and no such range is 0.05 eV wide. Within that stretch it comes nearest at 5.21 eV, where ε is −0.54 + 10i at 18° from c and 0.57 + 10i along b."]}, "run_times": {"this_property": ["r²SCAN single point with independent-particle optics (12 atoms, 240 k-points, 120-point k-mesh for the optics, 200 bands, k·p interpolation between the k-points): 68 s on 16 vCPUs (AMD EPYC)."]}}